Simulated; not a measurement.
{"formula": "IrPtIn2", "space_group": "P4/mmm", "property": "Mössbauer parameters", "of": {"nucleus": "193Ir"}, "method": {"name": "r²SCAN", "program": "dft", "known_error": "These runs use's own PAW data, which differ from the ground state's."}, "notes": ["Spin–orbit coupling is left out, which can move the gradients at and beside Ir, Pt and In. In our tests it moved some heavy elements' by next to nothing, and Bi's in Bi₂Se₃ by over half."], "structure": {"cell": {"a": 3.04, "c": 7.438}, "sites": [["Ir", "1a", 0, 0, 0], ["Pt", "1b", 0, 0, 0.5], ["In", "2h", 0.5, 0.5, 0.2418]], "relaxed_in": "r²SCAN", "starting_structure": "a calculated one from the Alexandria database"}, "values": {"sites": {"Ir": {"isomer_shift_mm_per_s": -1.22, "quadrupole_splitting_mm_per_s": 1.81, "Vzz_1e21_V_per_m2": 11.8, "asymmetry": 0, "Vzz_axis": "along c"}}}, "ground_state": {"method": "r²SCAN", "program": "dft", "energy_above_hull_meV_per_atom": 135, "magnetic_order": "none"}, "notes_on_the_results": {"notes": ["The parameters are for atoms at rest. Velocities are for the γ ray of 73 keV. The splitting has the sign of eQVzz, for the ground level's tabulated quadrupole moment Q of +751 mb (Stone, IAEA, INDC(NDS)-0833, 2021).", "By Löwdin's projections in the DFT code, Ir's d orbitals hold 8.23 electrons, and dxy + dx²−y² − (dxz + dyz)/2 − dz² is −0.11, with z along the axis of Vzz. These counts move charge from anions to cations, so they compare only between sites with like neighbours, and to about 0.03 electron. A positive imbalance makes Vzz more positive, but uneven p orbitals, which aren't counted, often outweigh it.", "The isomer shift is against Ir metal, from the density at the nucleus by a straight line that is fitted to the measured shifts of 7 sites. So few sites make the known error itself unsure, and five of them are complex ions, which we calculated in salts of our own choice."]}, "run_times": {"this_property": ["r²SCAN single point with electric field gradients (4 atoms, 14,580 k-points): 1.8 min on 4 vCPUs (Intel Xeon).", "r²SCAN single point with electric field gradients on a coarser k-mesh as a check (4 atoms, 5,600 k-points): 25 s on 4 vCPUs (Intel Xeon).", "r²SCAN single point (4 atoms, 2,904 k-points): 21 s on 4 vCPUs (Intel Xeon).", "Together these used 10 vCPU-minutes."]}}